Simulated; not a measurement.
{"series": "on α-cristobalite SiO₂(101) with 4.9 single silanols per nm²: first Si(OMe)₃L binds at O–H and loses OMe as MeOH; and in this step H₂O replaces the grafted group's L with OH, releasing HL", "what_changes": "the ligand L", "about": "These values are gathered from the members' own records, and the series may have further members that aren't given here. A pair of members is compared in the methods that have both. The methods disagree on it if two put it in opposite orders, each by more than any stated margin, and it's otherwise too close to tell if one is within that margin. Signs are counted likewise. A percentage is null where the mean size is within the margin. Agreement between methods doesn't show that they're right.", "quantities": [{"quantity": "the barrier from the lowest earlier minimum on the surface to the saddle, in eV", "methods_and_checks": ["Plane-wave PAW DFT on slabs in the DFT code, with no zero-point terms. A learned potential proposed the structures, r²SCAN+rVV10 converged them, and any other method is a single point on those. This sort of step missed our check against measurements. Against 4 measured apparent activation energies, of silanes with silica's OH and of water with Al–CH₃, with zero-point terms added, r²SCAN+rVV10 was off by 0.27 eV on average (31% of their mean size), and too low in 2. On the same structures the error was 0.26 eV (30%) in HSE06-D3(BJ), 0.28 eV (33%) in rev-vdW-DF2, 0.48 eV (56%) in RPBE. Of 5 differences over 0.3 eV between those cases, r²SCAN+rVV10 had the right sign in 3, and was off by 0.45 eV (55%) on average. One reference was measured in supercritical CO₂, and one is our slope through two measured rates. No barrier of a metal precursor, or on a nitride, was checked. As a rough test of energies, one molecule's ligand exchanges in r²SCAN+rVV10 released this share of a whole cycle's measured heat, which includes the film's condensation: 72% for Al₂O₃. RPBE has no dispersion term, so can put a state that dispersion binds, as it does a large adsorbed molecule, far too high. The methods' agreement is therefore also counted without it. A value “on a cluster” is a hybrid's on the slab, corrected to the named method on a cluster that is cut from it, and so isn't independent of that hybrid's."], "members": [{"member": "Ph", "r²SCAN+rVV10": 2.08, "CCSD(T) on a cluster": 2.42, "HSE06-D3(BJ)": 2.3, "rev-vdW-DF2": 2.02, "RPBE": 2.2, "ωB97M-V": 2.33}, {"member": "nPr", "note": "Its own record lists a doubt.", "r²SCAN+rVV10": 2.42, "CCSD(T) on a cluster": 2.66, "HSE06-D3(BJ)": 2.55, "rev-vdW-DF2": 2.4, "RPBE": 2.43, "ωB97M-V": 2.58}], "agreement": {"margin": 0.03, "all methods but CCSD(T) on a cluster and RPBE": {"on_each_member's_sign": {"agree": 2, "disagree": 0}, "on_each_pair's_order": {"agree": 1, "disagree": 0}}, "all methods": {"on_each_member's_sign": {"agree": 2, "disagree": 0}, "on_each_pair's_order": {"agree": 1, "disagree": 0}}, "HSE06-D3(BJ) against r²SCAN+rVV10": {"on_each_member's_sign": {"agree": 2, "disagree": 0}, "on_each_pair's_order": {"agree": 1, "disagree": 0}, "mean_difference": 0.175, "mean_absolute_difference_as_percent_of_the_mean_size": 7.8, "mean_absolute_difference_in_changes_between_members_as_percent_of_their_mean_size": 26.5}, "rev-vdW-DF2 against r²SCAN+rVV10": {"on_each_member's_sign": {"agree": 2, "disagree": 0}, "on_each_pair's_order": {"agree": 1, "disagree": 0}, "mean_difference": -0.04, "mean_absolute_difference_as_percent_of_the_mean_size": 1.8, "mean_absolute_difference_in_changes_between_members_as_percent_of_their_mean_size": 11.8}, "ωB97M-V against r²SCAN+rVV10": {"on_each_member's_sign": {"agree": 2, "disagree": 0}, "on_each_pair's_order": {"agree": 1, "disagree": 0}, "mean_difference": 0.205, "mean_absolute_difference_as_percent_of_the_mean_size": 9.1, "mean_absolute_difference_in_changes_between_members_as_percent_of_their_mean_size": 26.5}, "CCSD(T) on a cluster against r²SCAN+rVV10": {"on_each_member's_sign": {"agree": 2, "disagree": 0}, "on_each_pair's_order": {"agree": 1, "disagree": 0}, "mean_difference": 0.29, "mean_absolute_difference_as_percent_of_the_mean_size": 12.9, "mean_absolute_difference_in_changes_between_members_as_percent_of_their_mean_size": 29.4}, "RPBE against r²SCAN+rVV10": {"on_each_member's_sign": {"agree": 2, "disagree": 0}, "on_each_pair's_order": {"agree": 1, "disagree": 0}, "mean_difference": 0.065, "mean_absolute_difference_as_percent_of_the_mean_size": 2.9, "mean_absolute_difference_in_changes_between_members_as_percent_of_their_mean_size": 32.4}}}, {"quantity": "the largest rise on the whole way from the reactants to the products, any desorption included, in eV", "methods_and_checks": ["Plane-wave PAW DFT on slabs in the DFT code, with no zero-point terms. A learned potential proposed the structures, r²SCAN+rVV10 converged them, and any other method is a single point on those. This sort of step missed our check against measurements. Against 4 measured apparent activation energies, of silanes with silica's OH and of water with Al–CH₃, with zero-point terms added, r²SCAN+rVV10 was off by 0.27 eV on average (31% of their mean size), and too low in 2. On the same structures the error was 0.26 eV (30%) in HSE06-D3(BJ), 0.28 eV (33%) in rev-vdW-DF2, 0.48 eV (56%) in RPBE. Of 5 differences over 0.3 eV between those cases, r²SCAN+rVV10 had the right sign in 3, and was off by 0.45 eV (55%) on average. One reference was measured in supercritical CO₂, and one is our slope through two measured rates. No barrier of a metal precursor, or on a nitride, was checked. As a rough test of energies, one molecule's ligand exchanges in r²SCAN+rVV10 released this share of a whole cycle's measured heat, which includes the film's condensation: 72% for Al₂O₃. RPBE has no dispersion term, so can put a state that dispersion binds, as it does a large adsorbed molecule, far too high. The methods' agreement is therefore also counted without it. A value “on a cluster” is a hybrid's on the slab, corrected to the named method on a cluster that is cut from it, and so isn't independent of that hybrid's."], "members": [{"member": "Ph", "r²SCAN+rVV10": 2.08, "CCSD(T) on a cluster": 2.42, "HSE06-D3(BJ)": 2.3, "rev-vdW-DF2": 2.02, "RPBE": 2.2, "ωB97M-V": 2.33}, {"member": "nPr", "note": "Its own record lists a doubt.", "r²SCAN+rVV10": 2.42, "CCSD(T) on a cluster": 2.66, "HSE06-D3(BJ)": 2.55, "rev-vdW-DF2": 2.4, "RPBE": 2.43, "ωB97M-V": 2.58}], "agreement": {"margin": 0.03, "all methods but CCSD(T) on a cluster and RPBE": {"on_each_member's_sign": {"agree": 2, "disagree": 0}, "on_each_pair's_order": {"agree": 1, "disagree": 0}}, "all methods": {"on_each_member's_sign": {"agree": 2, "disagree": 0}, "on_each_pair's_order": {"agree": 1, "disagree": 0}}, "HSE06-D3(BJ) against r²SCAN+rVV10": {"on_each_member's_sign": {"agree": 2, "disagree": 0}, "on_each_pair's_order": {"agree": 1, "disagree": 0}, "mean_difference": 0.175, "mean_absolute_difference_as_percent_of_the_mean_size": 7.8, "mean_absolute_difference_in_changes_between_members_as_percent_of_their_mean_size": 26.5}, "rev-vdW-DF2 against r²SCAN+rVV10": {"on_each_member's_sign": {"agree": 2, "disagree": 0}, "on_each_pair's_order": {"agree": 1, "disagree": 0}, "mean_difference": -0.04, "mean_absolute_difference_as_percent_of_the_mean_size": 1.8, "mean_absolute_difference_in_changes_between_members_as_percent_of_their_mean_size": 11.8}, "ωB97M-V against r²SCAN+rVV10": {"on_each_member's_sign": {"agree": 2, "disagree": 0}, "on_each_pair's_order": {"agree": 1, "disagree": 0}, "mean_difference": 0.205, "mean_absolute_difference_as_percent_of_the_mean_size": 9.1, "mean_absolute_difference_in_changes_between_members_as_percent_of_their_mean_size": 26.5}, "CCSD(T) on a cluster against r²SCAN+rVV10": {"on_each_member's_sign": {"agree": 2, "disagree": 0}, "on_each_pair's_order": {"agree": 1, "disagree": 0}, "mean_difference": 0.29, "mean_absolute_difference_as_percent_of_the_mean_size": 12.9, "mean_absolute_difference_in_changes_between_members_as_percent_of_their_mean_size": 29.4}, "RPBE against r²SCAN+rVV10": {"on_each_member's_sign": {"agree": 2, "disagree": 0}, "on_each_pair's_order": {"agree": 1, "disagree": 0}, "mean_difference": 0.065, "mean_absolute_difference_as_percent_of_the_mean_size": 2.9, "mean_absolute_difference_in_changes_between_members_as_percent_of_their_mean_size": 32.4}}}, {"quantity": "the saddle's energy from the gas, in eV", "methods_and_checks": ["Plane-wave PAW DFT on slabs in the DFT code, with no zero-point terms. A learned potential proposed the structures, r²SCAN+rVV10 converged them, and any other method is a single point on those. This sort of step missed our check against measurements. Against 4 measured apparent activation energies, of silanes with silica's OH and of water with Al–CH₃, with zero-point terms added, r²SCAN+rVV10 was off by 0.27 eV on average (31% of their mean size), and too low in 2. On the same structures the error was 0.26 eV (30%) in HSE06-D3(BJ), 0.28 eV (33%) in rev-vdW-DF2, 0.48 eV (56%) in RPBE. Of 5 differences over 0.3 eV between those cases, r²SCAN+rVV10 had the right sign in 3, and was off by 0.45 eV (55%) on average. One reference was measured in supercritical CO₂, and one is our slope through two measured rates. No barrier of a metal precursor, or on a nitride, was checked. As a rough test of energies, one molecule's ligand exchanges in r²SCAN+rVV10 released this share of a whole cycle's measured heat, which includes the film's condensation: 72% for Al₂O₃. RPBE has no dispersion term, so can put a state that dispersion binds, as it does a large adsorbed molecule, far too high. The methods' agreement is therefore also counted without it. A value “on a cluster” is a hybrid's on the slab, corrected to the named method on a cluster that is cut from it, and so isn't independent of that hybrid's."], "members": [{"member": "Ph", "r²SCAN+rVV10": 1.31, "CCSD(T) on a cluster": 1.71, "HSE06-D3(BJ)": 1.56, "rev-vdW-DF2": 1.35, "RPBE": 2.02, "ωB97M-V": 1.61}, {"member": "nPr", "note": "Its own record lists a doubt.", "r²SCAN+rVV10": 1.67, "CCSD(T) on a cluster": 2.01, "HSE06-D3(BJ)": 1.84, "rev-vdW-DF2": 1.71, "RPBE": 2.1, "ωB97M-V": 1.92}], "agreement": {"margin": 0.03, "all methods but CCSD(T) on a cluster and RPBE": {"on_each_member's_sign": {"agree": 2, "disagree": 0}, "on_each_pair's_order": {"agree": 1, "disagree": 0}}, "all methods": {"on_each_member's_sign": {"agree": 2, "disagree": 0}, "on_each_pair's_order": {"agree": 1, "disagree": 0}}, "HSE06-D3(BJ) against r²SCAN+rVV10": {"on_each_member's_sign": {"agree": 2, "disagree": 0}, "on_each_pair's_order": {"agree": 1, "disagree": 0}, "mean_difference": 0.21, "mean_absolute_difference_as_percent_of_the_mean_size": 14.1, "mean_absolute_difference_in_changes_between_members_as_percent_of_their_mean_size": 22.2}, "rev-vdW-DF2 against r²SCAN+rVV10": {"on_each_member's_sign": {"agree": 2, "disagree": 0}, "on_each_pair's_order": {"agree": 1, "disagree": 0}, "mean_difference": 0.04, "mean_absolute_difference_as_percent_of_the_mean_size": 2.7, "mean_absolute_difference_in_changes_between_members_as_percent_of_their_mean_size": 0.0}, "ωB97M-V against r²SCAN+rVV10": {"on_each_member's_sign": {"agree": 2, "disagree": 0}, "on_each_pair's_order": {"agree": 1, "disagree": 0}, "mean_difference": 0.275, "mean_absolute_difference_as_percent_of_the_mean_size": 18.5, "mean_absolute_difference_in_changes_between_members_as_percent_of_their_mean_size": 13.9}, "CCSD(T) on a cluster against r²SCAN+rVV10": {"on_each_member's_sign": {"agree": 2, "disagree": 0}, "on_each_pair's_order": {"agree": 1, "disagree": 0}, "mean_difference": 0.37, "mean_absolute_difference_as_percent_of_the_mean_size": 24.8, "mean_absolute_difference_in_changes_between_members_as_percent_of_their_mean_size": 16.7}, "RPBE against r²SCAN+rVV10": {"on_each_member's_sign": {"agree": 2, "disagree": 0}, "on_each_pair's_order": {"agree": 1, "disagree": 0}, "mean_difference": 0.57, "mean_absolute_difference_as_percent_of_the_mean_size": 38.3, "mean_absolute_difference_in_changes_between_members_as_percent_of_their_mean_size": 77.8}}}, {"quantity": "the adsorption energy, in eV", "methods_and_checks": ["Plane-wave PAW DFT on slabs in the DFT code, with no zero-point terms. A learned potential proposed the structures, r²SCAN+rVV10 converged them, and any other method is a single point on those. This sort of step missed our check against measurements. Against 4 measured apparent activation energies, of silanes with silica's OH and of water with Al–CH₃, with zero-point terms added, r²SCAN+rVV10 was off by 0.27 eV on average (31% of their mean size), and too low in 2. On the same structures the error was 0.26 eV (30%) in HSE06-D3(BJ), 0.28 eV (33%) in rev-vdW-DF2, 0.48 eV (56%) in RPBE. Of 5 differences over 0.3 eV between those cases, r²SCAN+rVV10 had the right sign in 3, and was off by 0.45 eV (55%) on average. One reference was measured in supercritical CO₂, and one is our slope through two measured rates. No barrier of a metal precursor, or on a nitride, was checked. As a rough test of energies, one molecule's ligand exchanges in r²SCAN+rVV10 released this share of a whole cycle's measured heat, which includes the film's condensation: 72% for Al₂O₃. RPBE has no dispersion term, so can put a state that dispersion binds, as it does a large adsorbed molecule, far too high. The methods' agreement is therefore also counted without it. A value “on a cluster” is a hybrid's on the slab, corrected to the named method on a cluster that is cut from it, and so isn't independent of that hybrid's."], "members": [{"member": "Ph", "r²SCAN+rVV10": -0.77, "CCSD(T) on a cluster": -0.71, "HSE06-D3(BJ)": -0.74, "rev-vdW-DF2": -0.67, "RPBE": -0.18, "ωB97M-V": -0.72}, {"member": "nPr", "note": "Its own record lists a doubt.", "r²SCAN+rVV10": -0.75, "CCSD(T) on a cluster": -0.66, "HSE06-D3(BJ)": -0.71, "rev-vdW-DF2": -0.69, "RPBE": -0.32, "ωB97M-V": -0.66}], "agreement": {"margin": 0.03, "all methods but CCSD(T) on a cluster and RPBE": {"on_each_member's_sign": {"agree": 2, "disagree": 0}, "on_each_pair's_order": {"agree": 0, "disagree": 0, "too_close_to_tell": 1}}, "all methods": {"on_each_member's_sign": {"agree": 2, "disagree": 0}, "on_each_pair's_order": {"agree": 0, "disagree": 1}}, "HSE06-D3(BJ) against r²SCAN+rVV10": {"on_each_member's_sign": {"agree": 2, "disagree": 0}, "on_each_pair's_order": {"agree": 0, "disagree": 0, "too_close_to_tell": 1}, "mean_difference": 0.035, "mean_absolute_difference_as_percent_of_the_mean_size": 4.6, "mean_absolute_difference_in_changes_between_members_as_percent_of_their_mean_size": null}, "rev-vdW-DF2 against r²SCAN+rVV10": {"on_each_member's_sign": {"agree": 2, "disagree": 0}, "on_each_pair's_order": {"agree": 0, "disagree": 0, "too_close_to_tell": 1}, "mean_difference": 0.08, "mean_absolute_difference_as_percent_of_the_mean_size": 10.5, "mean_absolute_difference_in_changes_between_members_as_percent_of_their_mean_size": null}, "ωB97M-V against r²SCAN+rVV10": {"on_each_member's_sign": {"agree": 2, "disagree": 0}, "on_each_pair's_order": {"agree": 0, "disagree": 0, "too_close_to_tell": 1}, "mean_difference": 0.07, "mean_absolute_difference_as_percent_of_the_mean_size": 9.2, "mean_absolute_difference_in_changes_between_members_as_percent_of_their_mean_size": null}, "CCSD(T) on a cluster against r²SCAN+rVV10": {"on_each_member's_sign": {"agree": 2, "disagree": 0}, "on_each_pair's_order": {"agree": 0, "disagree": 0, "too_close_to_tell": 1}, "mean_difference": 0.075, "mean_absolute_difference_as_percent_of_the_mean_size": 9.9, "mean_absolute_difference_in_changes_between_members_as_percent_of_their_mean_size": null}, "RPBE against r²SCAN+rVV10": {"on_each_member's_sign": {"agree": 2, "disagree": 0}, "on_each_pair's_order": {"agree": 0, "disagree": 0, "too_close_to_tell": 1}, "mean_difference": 0.51, "mean_absolute_difference_as_percent_of_the_mean_size": 67.1, "mean_absolute_difference_in_changes_between_members_as_percent_of_their_mean_size": null}}}, {"quantity": "the reaction energy, in eV", "methods_and_checks": ["Plane-wave PAW DFT on slabs in the DFT code, with no zero-point terms. A learned potential proposed the structures, r²SCAN+rVV10 converged them, and any other method is a single point on those. This sort of step missed our check against measurements. Against 4 measured apparent activation energies, of silanes with silica's OH and of water with Al–CH₃, with zero-point terms added, r²SCAN+rVV10 was off by 0.27 eV on average (31% of their mean size), and too low in 2. On the same structures the error was 0.26 eV (30%) in HSE06-D3(BJ), 0.28 eV (33%) in rev-vdW-DF2, 0.48 eV (56%) in RPBE. Of 5 differences over 0.3 eV between those cases, r²SCAN+rVV10 had the right sign in 3, and was off by 0.45 eV (55%) on average. One reference was measured in supercritical CO₂, and one is our slope through two measured rates. No barrier of a metal precursor, or on a nitride, was checked. As a rough test of energies, one molecule's ligand exchanges in r²SCAN+rVV10 released this share of a whole cycle's measured heat, which includes the film's condensation: 72% for Al₂O₃. RPBE has no dispersion term, so can put a state that dispersion binds, as it does a large adsorbed molecule, far too high. The methods' agreement is therefore also counted without it. A value “on a cluster” is a hybrid's on the slab, corrected to the named method on a cluster that is cut from it, and so isn't independent of that hybrid's."], "members": [{"member": "Ph", "r²SCAN+rVV10": -1.1, "HSE06-D3(BJ)": -0.95, "rev-vdW-DF2": -0.99, "RPBE": -1.15, "ωB97M-V": -1.04}, {"member": "nPr", "note": "Its own record lists a doubt.", "r²SCAN+rVV10": -1.15, "HSE06-D3(BJ)": -1.04, "rev-vdW-DF2": -1.04, "RPBE": -1.41, "ωB97M-V": -1.07}], "agreement": {"margin": 0.03, "all methods but RPBE": {"on_each_member's_sign": {"agree": 2, "disagree": 0}, "on_each_pair's_order": {"agree": 0, "disagree": 0, "too_close_to_tell": 1}}, "all methods": {"on_each_member's_sign": {"agree": 2, "disagree": 0}, "on_each_pair's_order": {"agree": 0, "disagree": 0, "too_close_to_tell": 1}}, "HSE06-D3(BJ) against r²SCAN+rVV10": {"on_each_member's_sign": {"agree": 2, "disagree": 0}, "on_each_pair's_order": {"agree": 1, "disagree": 0}, "mean_difference": 0.13, "mean_absolute_difference_as_percent_of_the_mean_size": 11.6, "mean_absolute_difference_in_changes_between_members_as_percent_of_their_mean_size": 80.0}, "rev-vdW-DF2 against r²SCAN+rVV10": {"on_each_member's_sign": {"agree": 2, "disagree": 0}, "on_each_pair's_order": {"agree": 1, "disagree": 0}, "mean_difference": 0.11, "mean_absolute_difference_as_percent_of_the_mean_size": 9.8, "mean_absolute_difference_in_changes_between_members_as_percent_of_their_mean_size": 0.0}, "ωB97M-V against r²SCAN+rVV10": {"on_each_member's_sign": {"agree": 2, "disagree": 0}, "on_each_pair's_order": {"agree": 0, "disagree": 0, "too_close_to_tell": 1}, "mean_difference": 0.07, "mean_absolute_difference_as_percent_of_the_mean_size": 6.2, "mean_absolute_difference_in_changes_between_members_as_percent_of_their_mean_size": 40.0}, "RPBE against r²SCAN+rVV10": {"on_each_member's_sign": {"agree": 2, "disagree": 0}, "on_each_pair's_order": {"agree": 1, "disagree": 0}, "mean_difference": -0.155, "mean_absolute_difference_as_percent_of_the_mean_size": 13.8, "mean_absolute_difference_in_changes_between_members_as_percent_of_their_mean_size": 420.0}}}]}